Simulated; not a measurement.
{"formula": "CaLa4Sn15", "space_group": "P4/mmm", "property": "plasma frequency and Fermi velocity", "method": {"name": "r²SCAN", "program": "The DFT code and BoltzTraP2 26.3.1", "known_error": "In our tests on 28 metals, its plasma frequencies missed the measured ones by 13% in the median and were mostly too high, most of all in the magnets Fe and FeSn, at 1.7 and 2.6 times the measured."}, "notes": ["BoltzTraP2 interpolated the bands from 4680 irreducible k-points. The sums over the Fermi surface are at 300 K, without spin–orbit coupling. The plasma frequency is Drude's, unscreened. All electrons are taken to have one mean free path λ, which isn't calculated. Correlations that make electrons heavier are left out.", "The remaining notes are on the crystal's structure and ground state.", "r²SCAN puts grey tin, the reference for Sn, about 0.1 eV per atom too far below white tin, the metal (against the real difference in Mehl et al., arXiv:2010.07168). So a metal's formation energy can be about 0.1 eV too high for each Sn atom, as our fit to measured intermetallics also finds, with a wide scatter. That changes its energy above the hull only where elemental Sn is a competing phase."], "values": {"plasma_frequency_eV": 5.99, "rms_fermi_velocity_1e5_m_per_s": 8.17, "resistivity_times_mean_free_path_1e-16_ohm_m2": 12.3, "lowest_plasma_frequency_eV": 5.87, "highest_plasma_frequency_eV": 6.22, "resistivity_times_mean_free_path_along_best_axis_1e-16_ohm_m2": 11.7, "resistivity_times_mean_free_path_along_worst_axis_1e-16_ohm_m2": 12.6}, "structure": {"cell": {"a": 4.781, "c": 24.009}, "sites": [["Ca", "1a", 0, 0, 0], ["La", "2g", 0, 0, 0.1997], ["La", "2g", 0, 0, 0.3993], ["Sn", "1c", 0.5, 0.5, 0], ["Sn", "2e", 0, 0.5, 0.5], ["Sn", "2h", 0.5, 0.5, 0.1977], ["Sn", "2h", 0.5, 0.5, 0.3997], ["Sn", "4i", 0, 0.5, 0.0971], ["Sn", "4i", 0, 0.5, 0.2991]], "relaxed_in": "r²SCAN", "starting_structure": "a calculated one from the Alexandria database"}, "ground_state": {"method": "r²SCAN", "program": "dft", "energy_above_hull_meV_per_atom": 13, "magnetic_order": "none"}, "notes_on_the_results": {"notes": ["The plasma frequency is 5.87 eV in the ab plane and 6.22 along c, with a root mean square of 5.99. On their own k-mesh, these sums have 0.56 states per eV and atom at the Fermi level.", "The resistivity times λ is 12.6 × 10⁻¹⁶ Ω m² in the ab plane and 11.7 along c, with a harmonic mean of 12.3."]}, "run_times": {"this_property": ["r²SCAN single point with band energies, 17 runs (20 atoms, 98 k-points): from 11 s (bands at 25 k-points) to 4.4 min (bands at 1,170 k-points) on 16 vCPUs, summing to 34 min.", "BoltzTraP2, band interpolation and Boltzmann transport, 6 runs (20 atoms): from 4 s (13 bands, 25 irreducible k-points) to 35 s (14 bands, 1,810 irreducible k-points) on 4 vCPUs (AMD EPYC), summing to 66 s.", "BoltzTraP2, band interpolation and Boltzmann transport (20 atoms, 14 bands, 4,680 irreducible k-points): 1.9 min on 32 vCPUs (Intel Xeon).", "Together these used 10 vCPU-hours."]}}